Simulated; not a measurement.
{"formula": "Sm2O3", "space_group": "C2/m", "property": "relaxed structure and ground state", "method": {"name": "revPBE+D3", "program": "our DFT code", "in_general": "The crystal is relaxed with density functional theory in our DFT code, a plane-wave PAW code, using revPBE+D3, with spin. That is revPBE, a GGA functional, with the D3(BJ) correction for dispersion forces. DFT starts from a learned potential's guess (PET-MAD or PET-OMat) where that lies near the starting structure, and from the starting structure too where the guess goes far. A few collinear magnetic orders are tried wherever a moment survives, and the relaxation keeps the starting symmetry unless such an order lowers it. All this is at 0 K, for perfectly ordered crystals, without zero-point energy, spin–orbit coupling or a Hubbard U.", "caveats": ["Holding 4f in the core can leave false steps in formation energy against La and Lu, which keep it in the valence. We haven't measured them in revPBE+D3. A frozen 4f shell overstates the lanthanides' contraction. In our r²SCAN tests against measured cells, insulators' volumes were typically 2% too large with Pr or Nd and 1 to 2% too small with Dy to Tm, against 0.5% too large with Y, La or Lu.", "Our PAW files hold the 4f electrons of Sm in the core, as those of a trivalent ion, so its 4f moments and levels are left out unless a method treats that shell by name."]}, "notes": ["Sm is calculated as trivalent, with its 4f electrons held in the core, so their moment and levels are left out. Its PAW file is pslibrary's, regenerated by Quantum ESPRESSO 7.5's atomic code with an added f projector that was set by agreement with VASP.", "Holding 4f in the core can leave false steps in formation energy against La and Lu, which keep it in the valence. We haven't measured them in revPBE+D3. A frozen 4f shell overstates the lanthanides' contraction. In our r²SCAN tests against measured cells, insulators' volumes were typically 2% too large with Pr or Nd and 1 to 2% too small with Dy to Tm, against 0.5% too large with Y, La or Lu."], "structure": {"cell": {"a": 14.252, "b": 3.613, "c": 8.863, "beta": 100.03}, "sites": [["Sm", "4i", 0.1347, 0, 0.4887], ["Sm", "4i", 0.1905, 0, 0.1377], ["Sm", "4i", 0.4666, 0, 0.188], ["O", "2a", 0, 0, 0], ["O", "4i", 0.0269, 0, 0.6556], ["O", "4i", 0.2971, 0, 0.3733], ["O", "4i", 0.3249, 0, 0.0283], ["O", "4i", 0.3706, 0, 0.7151]], "relaxed_in": "revPBE+D3", "starting_structure": "a measured one from the Crystallography Open Database", "before_relaxation": {"space_group": "C2/m", "cell": {"a": 14.197, "b": 3.627, "c": 8.856, "beta": 99.99}, "sites": [["Sm", "4i", 0.1346, 0, 0.49], ["Sm", "4i", 0.19, 0, 0.1378], ["Sm", "4i", 0.4663, 0, 0.1879], ["O", "2a", 0, 0, 0], ["O", "4i", 0.0259, 0, 0.6562], ["O", "4i", 0.2984, 0, 0.3738], ["O", "4i", 0.325, 0, 0.0265], ["O", "4i", 0.3711, 0, 0.7136]]}}, "values": {"volume_Å3_per_atom": 14.98, "density_g_per_cm3": 7.73, "formation_energy_eV_per_atom": -3.399, "band_gap_eV": 3.87, "least_direct_gap_eV": 4.0, "magnetic_order_without_4f_moments": "none"}, "measured": ["Measured at an unlisted temperature: a = 14.197 Å, b = 3.627 Å, c = 8.856 Å and β = 99.99° (Schleid and Meyer, Journal of the Less-Common Metals 149, 73, 1989; COD 1530724). The relaxed volume is 0.1% larger. In the measured cell, the relaxed fractional coordinates put every atom within 0.02 Å of its measured place."], "notes_on_the_results": {"notes": ["Relaxed Sm₂O₃: space group C2/m, 15 atoms in the primitive cell, 14.98 Å³ per atom, 7.73 g/cm³", "Neighbours: Sm1 has 7 O at 2.30 to 2.69 Å. Sm2 has 7 O (6 at 2.29 to 2.47 and 1 at 2.78 Å). Sm3 has 6 O at 2.26 to 2.56 Å [SmO₆ octahedron, uneven bonds, angles 81 to 109°; 1 more O at 3.15 Å]. O1 has 6 Sm (4 at 2.56 and 2 at 2.78 Å). O2 has 4 Sm (2 at 2.27, 1 at 2.31 and 1 at 2.43 Å). O3 has 4 Sm (2 at 2.30, 1 at 2.36 and 1 at 2.69 Å). O4 has 4 Sm (1 at 2.26, 1 at 2.29 and 2 at 2.32 Å). O5 has 5 Sm (1 at 2.33, 2 at 2.47 and 2 at 2.55 Å). The shortest Sm–Sm distance is 3.34 Å.", "Formation energy: −3.399 eV per atom, from rhombohedral Sm (space group R-3m) and O₂ molecules.", "Magnetism: no moments survive from a start with parallel spins. Sm's 4f moment is left out, since its 4f electrons are held in the core.", "Band gap (revPBE+D3): 3.87 eV, indirect, from Γ to the zone-boundary point k = (1, 0, 0). The least direct gap is 4.00 eV, at a point near k = (0.88, 0, −0.06). Here k is in the reciprocal axes of the conventional cell."]}, "run_times": {"this_calculation": ["Our DFT code, revPBE+D3 single point, 2 runs (15 atoms): 19 s (60 k-points, spin-polarised) and 19 s (200 k-points) on 4 vCPUs.", "Our DFT code, revPBE+D3 relaxation (15 atoms, 60 k-points, 6 steps): 24 s on 4 vCPUs (AMD EPYC).", "Our DFT code, revPBE+D3 single point with band energies, 3 runs (15 atoms, 60 k-points): from 6 s (bands at 11 k-points) to 25 s (bands at 88 k-points) on 4 vCPUs, summing to 42 s.", "s-dftd3, D3 dispersion energies at several volumes (15 atoms): 1 s on 4 vCPUs (AMD EPYC).", "Together these used 7.0 vCPU-minutes."]}}